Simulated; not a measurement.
{"conductor": "Ir (fcc)", "space_group": "Fm-3m (225)", "shape": "a free-standing (110) film", "atoms_in_the_bare_cut's_repeat": "Ir5", "cover_on_the_upper_face": "Cl", "nominal_thickness_nm_at_r²SCAN's_lattice": 0.68, "series": ["The (110) films of Ir (fcc), with Cl on the upper face", "Covers on the 0.68 nm (110) film of Ir (fcc)"], "about": "The ballistic conductance counts the channels that are open along the current, with the atoms at rest. It's the most that this perfect periodic structure could pass, with ideal contacts, and isn't a resistivity: a real line conducts far less once it's longer than a mean free path, and roughness can scatter its surface's states most.", "method": "Plane-wave PAW DFT in VASP, in r²SCAN, PBEsol, RPBE and PBEsol+SOC, at 450 eV, with the datasets Cl and Ir, about 13 Å of vacuum and no dipole correction. The structure is r²SCAN's, and in PBEsol and RPBE it's scaled evenly to that method's own bulk volume, without being relaxed again. PBEsol+SOC adds spin–orbit coupling to PBEsol's converged potential, without further self-consistency. The self-consistent run, which gives the work function, has a Gaussian smearing of 0.06 eV, and k-points that span 60 Å or more. In its fixed potential we took the bands and their slopes at 1836 k-points in r²SCAN, on a mesh that is 3 times as fine near the Fermi level. Our own script then continued each level linearly across its cell of that mesh, found the chemical potential at 300 K, and averaged the number of open channels over the electrons' energies. The bulk's values are calculated likewise, along the same direction. The nominal thickness is that of a layer that holds the conductor's atoms at the bulk's mean volume for an atom. The adsorption energy is over the bare film and half of a molecule of Cl2, at 0 K and with no zero-point energy, so a negative one binds. 1 fΩ m² is 10⁻¹⁵ Ω m², and one quantum is 77.5 µS.", "structure_found_by": "It's a flat cut through the crystal. It keeps r²SCAN's bulk lattice along its plane, in the shortest repeat. PBEsol relaxed all its atoms, both as cut and from a shaken start with no symmetry. The shaken one ended no lower, to within 4 meV, so r²SCAN then relaxed the other. Longer repeats and other packings weren't searched, so it needn't be the lowest form, and a real film might reconstruct or break up. One Cl atom in each repeat was then set on the upper face at 6 places in turn, and the whole film was shaken and relaxed in PBEsol. Those ended up to 0.19 eV apart, and r²SCAN relaxed the lowest, in any symmetry that it nearly had and that cost it no energy. It did the same for the next that was over 0.02 eV higher, and this is the lower of the two. Other coverages, other orders and starts beneath the face weren't tried. The cover has one atom in each repeat of the bare film, or 9.5 per nm². It's perfectly ordered, so it changes the bands but scatters nothing. Its atoms lie 2.7 Å apart, in rows that are 3.9 Å apart and run at 0° to [1-10] and 90° to [001]. r²SCAN's relaxation has 0.1 eV of smearing, and k-points that span 40 Å or more. With those it also tried a start with parallel moments and one with mixed signs. The cell is 0.009 eV lower with moments, so it was relaxed again with them, and the other methods start from those. Each method's final run also started from larger moments, whose state is taken, with no further relaxation, if it's over 3 meV lower. Another magnetic order may be lower still. The bare film, with which it's compared, is magnetic.", "tests": "Our sums gave free electrons' exact conductance within 1% in one, two and three dimensions, but they can miscount at a node or a small gap, usually upwards, unless the mesh there is very fine. Several metals' bulk conductances are within about 1% of those that a second code, our DFT code, gave by another method, and CoSi's and CuAl2's within 3%. A finer mesh moved most tested bulks' by at most about 1%. In seven films, of Cu, Ru, Mo, NiAl, MoP, CoSi and NbAs, a cutoff of 600 eV, 5 Å more vacuum, denser k-points or a finer mesh for the bands moved r²SCAN's conductance by at most 1.1%, its excess energy by 0.4% and its work function by 0.03 eV (0.7%). ", "lab_check": "The conductance hasn't been checked against measurements. The work functions missed our check, on 24 clean faces of ten elements, in films of 1.5 nm or more, against Derry, Kern and Worth's recommended values (as arXiv:1902.07811 quotes them). On average r²SCAN's were 0.28 eV (5.9%) off, PBEsol's 0.20 eV (4.2%) and RPBE's 0.41 eV (8.7%), mostly too low, where our mark was 5%. Their changes between faces were 38 to 43% off, against a mark of 35%, though about 89% had the right sign.", "doubts": ["Some of these results are doubtful; see the notes after them."], "results": {"r²SCAN": {"ballistic_conductance_along": {"[1-10]": {"in_quanta_of_2e2_over_h_per_nm_of_width": 11.8, "per_area_of_the_cross_section_per_fOhm_m2": 1.34, "the_bulk's_per_fOhm_m2": 2.01, "over_the_bulk's": 0.668, "over_the_bare_film's": 0.911, "quanta_with_the_chemical_potential_shifted_by_eV": {"-0.2": 13.5, "-0.1": 12.5, "+0.1": 13.2, "+0.2": 15.1}, "percent_in_the_up_spin": 55, "conductivity_over_the_bulk's_if_all_states_had_one_lifetime": 0.482}, "[001]": {"in_quanta_of_2e2_over_h_per_nm_of_width": 8.41, "per_area_of_the_cross_section_per_fOhm_m2": 0.957, "the_bulk's_per_fOhm_m2": 2.02, "over_the_bulk's": 0.473, "over_the_bare_film's": 0.732, "quanta_with_the_chemical_potential_shifted_by_eV": {"-0.2": 9.36, "-0.1": 8.89, "+0.1": 9.47, "+0.2": 10.3}, "percent_in_the_up_spin": 54, "conductivity_over_the_bulk's_if_all_states_had_one_lifetime": 0.228}}, "density_of_states_at_the_chemical_potential_per_eV_and_atom_of_the_conductor": 1.24, "the_bulk's_density_of_states": 0.876, "mean_of_the_two_faces'_work_functions_eV": 5.48, "adsorption_energy_eV_per_atom": -1.59, "moments_in_the_atoms'_spheres_muB": {"least": 0.0, "most": 0.6, "sum": 1.18}}, "PBEsol": {"lengths_scaled_by": 0.9951, "ballistic_conductance_along": {"[1-10]": {"in_quanta_of_2e2_over_h_per_nm_of_width": 14.4, "per_area_of_the_cross_section_per_fOhm_m2": 1.64, "the_bulk's_per_fOhm_m2": 2.04, "over_the_bulk's": 0.804, "over_the_bare_film's": 0.955, "quanta_with_the_chemical_potential_shifted_by_eV": {"-0.2": 11.2, "-0.1": 12.7, "+0.1": 14.5, "+0.2": 12.6}, "conductivity_over_the_bulk's_if_all_states_had_one_lifetime": 0.485}, "[001]": {"in_quanta_of_2e2_over_h_per_nm_of_width": 10.1, "per_area_of_the_cross_section_per_fOhm_m2": 1.16, "the_bulk's_per_fOhm_m2": 2.06, "over_the_bulk's": 0.563, "over_the_bare_film's": 0.797, "quanta_with_the_chemical_potential_shifted_by_eV": {"-0.2": 9.76, "-0.1": 10.9, "+0.1": 9.66, "+0.2": 9.39}, "conductivity_over_the_bulk's_if_all_states_had_one_lifetime": 0.238}}, "density_of_states_at_the_chemical_potential_per_eV_and_atom_of_the_conductor": 1.53, "the_bulk's_density_of_states": 0.895, "mean_of_the_two_faces'_work_functions_eV": 5.48, "adsorption_energy_eV_per_atom": -1.65, "moments_in_the_atoms'_spheres_muB": "none"}, "RPBE": {"lengths_scaled_by": 1.0091, "ballistic_conductance_along": {"[1-10]": {"in_quanta_of_2e2_over_h_per_nm_of_width": 14.2, "per_area_of_the_cross_section_per_fOhm_m2": 1.6, "the_bulk's_per_fOhm_m2": 1.99, "over_the_bulk's": 0.804, "over_the_bare_film's": 0.986, "quanta_with_the_chemical_potential_shifted_by_eV": {"-0.2": 11.4, "-0.1": 12.3, "+0.1": 14.0, "+0.2": 12.2}, "conductivity_over_the_bulk's_if_all_states_had_one_lifetime": 0.493}, "[001]": {"in_quanta_of_2e2_over_h_per_nm_of_width": 10.0, "per_area_of_the_cross_section_per_fOhm_m2": 1.13, "the_bulk's_per_fOhm_m2": 2.01, "over_the_bulk's": 0.561, "over_the_bare_film's": 0.83, "quanta_with_the_chemical_potential_shifted_by_eV": {"-0.2": 9.69, "-0.1": 10.6, "+0.1": 9.4, "+0.2": 9.13}, "conductivity_over_the_bulk's_if_all_states_had_one_lifetime": 0.238}}, "density_of_states_at_the_chemical_potential_per_eV_and_atom_of_the_conductor": 1.64, "the_bulk's_density_of_states": 0.967, "mean_of_the_two_faces'_work_functions_eV": 5.37, "adsorption_energy_eV_per_atom": -1.21, "moments_in_the_atoms'_spheres_muB": "none"}, "PBEsol+SOC": {"lengths_scaled_by": 0.9951, "ballistic_conductance_along": {"[1-10]": {"in_quanta_of_2e2_over_h_per_nm_of_width": 12.3, "per_area_of_the_cross_section_per_fOhm_m2": 1.4, "the_bulk's_per_fOhm_m2": 1.94, "over_the_bulk's": 0.722, "over_the_bare_film's": 1.05, "quanta_with_the_chemical_potential_shifted_by_eV": {"-0.2": 10.2, "-0.1": 10.4, "+0.1": 13.0, "+0.2": 12.0}, "conductivity_over_the_bulk's_if_all_states_had_one_lifetime": 0.445}, "[001]": {"in_quanta_of_2e2_over_h_per_nm_of_width": 9.03, "per_area_of_the_cross_section_per_fOhm_m2": 1.03, "the_bulk's_per_fOhm_m2": 1.95, "over_the_bulk's": 0.53, "over_the_bare_film's": 0.975, "quanta_with_the_chemical_potential_shifted_by_eV": {"-0.2": 8.51, "-0.1": 8.63, "+0.1": 9.2, "+0.2": 8.6}, "conductivity_over_the_bulk's_if_all_states_had_one_lifetime": 0.229}}, "density_of_states_at_the_chemical_potential_per_eV_and_atom_of_the_conductor": 1.45, "the_bulk's_density_of_states": 0.91}}, "agreement_on_the_conductance_per_area": {"[1-10]": {"range_across_methods_as_percent_of_their_mean": 20, "it_is": "below the bulk's in every method"}, "[001]": {"range_across_methods_as_percent_of_their_mean": 19, "it_is": "below the bulk's in every method"}}, "inside_the_film": {"about": "In r²SCAN. The shares of the conductance along [1-10] weigh each state by its projections on the atoms' spheres, which favour d orbitals.", "layers": 5, "spacings_of_the_top_layers_in_the_bulk_and_here_A": [[1.362, 1.243], [1.362, 1.37], [1.362, 1.528]], "the_cover": {"atoms_per_nm2": 9.5, "height_over_the_conductor's_highest_atom_A": 2.25, "bonds_within_1.25_times_its_shortest_A": {"Ir": [2.25]}, "percent_of_the_conductance": 4.5}, "percent_of_the_conductance_by_layer_from_the_top": [["Ir", 21.4], ["Ir", 20.7], ["Ir", 13.8], ["Ir", 17.7], ["Ir", 21.8]]}, "structure_in_r²SCAN": {"repeat_A": [[2.724, 0.0, 0.0], [0.0, 3.8524, 0.0]], "currents'_directions": {"[1-10]": [1.0, 0.0, 0.0], "[001]": [0.0, 1.0, 0.0]}, "atoms_A": [["Ir", 0.008, 0.005, 7.56], ["Ir", 1.37, 1.931, 8.695], ["Ir", 0.008, 0.005, 10.223], ["Ir", 1.37, 1.931, 11.593], ["Ir", 0.008, 0.005, 12.837], ["Cl", 0.008, 0.005, 15.084]], "their_moments_muB": [0.57, 0.24, 0.0, 0.1, 0.17, 0.02]}, "notes_on_the_results": {"doubts": ["It has moments in r²SCAN, unlike the bulk in these runs. r²SCAN tends to overestimate a metal's moments, so they may be too large or spurious.", "The methods differ by over half on the largest moment, which is part of their spread.", "Cl atoms this close in their rows probably repel one another, so they bind more weakly than in a sparser cover, and their overlap may be much of the change in conductance."]}, "run_times": ["r²SCAN relaxation of a bulk crystal, in VASP, 2 runs (1 atoms): 13 to 29 s each on 16 vCPUs (AMD EPYC).", "r²SCAN bands of a bulk crystal, in VASP (1 atoms): 200 s on 16 vCPUs (AMD EPYC).", "PBEsol relaxation of a bulk crystal, in VASP, 2 runs (1 atoms): 6 to 26 s each on 16 vCPUs (AMD EPYC).", "PBEsol bands of a bulk crystal, in VASP (1 atoms): 95 s on 16 vCPUs (AMD EPYC).", "RPBE relaxation of a bulk crystal, in VASP, 2 runs (1 atoms): 7 to 15 s each on 16 vCPUs (AMD EPYC).", "RPBE bands of a bulk crystal, in VASP (1 atoms): 379 s on 16 vCPUs (AMD EPYC).", "PBEsol bands with spin–orbit coupling of a bulk crystal, in VASP (1 atoms): 740 s on 16 vCPUs (AMD EPYC).", "PBEsol relaxation of a film, in VASP, 10 runs (5 to 6 atoms): 26 to 766 s each on 16 vCPUs (AMD EPYC, Intel Xeon).", "r²SCAN relaxation of a film, in VASP, 6 runs (5 to 6 atoms): 236 to 651 s each on 16 vCPUs (AMD EPYC, Intel Xeon).", "r²SCAN single point of a film, in VASP, 9 runs (5 to 6 atoms): 376 to 564 s each on 16 vCPUs (AMD EPYC).", "r²SCAN bands of a film, in VASP, 2 runs (5 to 6 atoms): 5,209 to 5,635 s each on 16 vCPUs (AMD EPYC).", "r²SCAN single point of a bulk crystal, in VASP (1 atoms): 80 s on 16 vCPUs (AMD EPYC).", "PBEsol bands of a film, in VASP, 2 runs (5 to 6 atoms): 1,792 to 2,188 s each on 16 vCPUs (AMD EPYC, Intel Xeon).", "PBEsol single point of a film, in VASP, 3 runs (5 to 6 atoms): 117 to 226 s each on 16 vCPUs (AMD EPYC, Intel Xeon).", "PBEsol single point of a bulk crystal, in VASP (1 atoms): 35 s on 16 vCPUs (Intel Xeon).", "RPBE bands of a film, in VASP, 2 runs (5 to 6 atoms): 2,094 to 3,716 s each on 16 vCPUs (AMD EPYC).", "RPBE single point of a film, in VASP, 3 runs (5 to 6 atoms): 123 to 166 s each on 16 vCPUs (AMD EPYC).", "RPBE single point of a bulk crystal, in VASP (1 atoms): 23 s on 16 vCPUs (Intel Xeon).", "PBEsol bands with spin–orbit coupling of a film, in VASP, 2 runs (5 to 6 atoms): 4,944 to 7,219 s each on 16 vCPUs (AMD EPYC).", "PBEsol relaxation of a film, in VASP, which ended unfinished (6 atoms): 934 s on 16 vCPUs (AMD EPYC).", "r²SCAN relaxation of a molecule, in VASP, 2 runs (2 atoms): 20 to 36 s each on 16 vCPUs (Intel Xeon).", "r²SCAN single point of a molecule, in VASP (2 atoms): 18 s on 16 vCPUs (AMD EPYC).", "PBEsol relaxation of a molecule, in VASP, 2 runs (2 atoms): 10 to 11 s each on 16 vCPUs (Intel Xeon).", "PBEsol single point of a molecule, in VASP (2 atoms): 6 s on 16 vCPUs (Intel Xeon).", "RPBE relaxation of a molecule, in VASP, 2 runs (2 atoms): 8 to 14 s each on 16 vCPUs (AMD EPYC).", "RPBE single point of a molecule, in VASP (2 atoms): 9 s on 16 vCPUs (AMD EPYC)."]}